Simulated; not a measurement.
{"formula": "Ca7NbSi2N9", "space_group": "P2_1/m", "property": "refractive index and optical absorption", "method": {"name": "r²SCAN by independent particles, moved to HSE06's gap, without excitons, local fields, phonons or spin–orbit coupling", "program": "dft", "known_error": "In our tests on 54 crystals with direct gaps over 1.2 eV, it missed the refractive index measured below the gap by 3% on average, while Abbe numbers were about a quarter too high, and absorption near the edge was often only half the measured."}, "notes": ["The onsets share the error of HSE06's gap. In our tests on 150 semiconductors to which it gave 1 to 4 eV, HSE06 missed the measured gap by 0.3 eV on average, and was up to about 1 eV too narrow in ionic ones.", "The remaining notes are on the crystal's structure and ground state.", "The gap in r²SCAN is typically 20 to 30% too narrow, by our tests."], "values": {"refractive_index_at_long_wavelengths": 2.26, "electronic_permittivity": 5.1, "refractive_index_at_589_nm": 2.36, "refractive_index_at_589_nm_by_polarisation": {"at 21° from c": 2.31, "at 19° from a": 2.37, "along b": 2.41}, "birefringence_at_long_wavelengths": 0.062, "birefringence_at_589_nm": 0.099, "abbe_number": 16, "onset_of_direct_absorption_at_1_per_μm_eV": 3.18, "onset_above_band_gap_eV": 0.01, "onset_of_direct_absorption_at_10_per_μm_eV": 3.92, "direct_absorption_at_589_nm_per_μm": 0, "efficiency_of_an_ideal_solar_cell_0.5_μm_thick_by_direct_absorption_percent": 2.9}, "structure": {"cell": {"a": 6.022, "b": 9.885, "c": 8.964, "beta": 92}, "sites": [["Ca", "2e", 0.0902, 0.25, 0.1987], ["Ca", "4f", 0.0691, 0.5781, 0.1691], ["Ca", "4f", 0.2488, 0.078, 0.5049], ["Ca", "4f", 0.4321, 0.5558, 0.8336], ["Nb", "2e", 0.7204, 0.25, 0.438], ["Si", "2e", 0.324, 0.25, 0.938], ["Si", "2e", 0.5411, 0.25, 0.7223], ["N", "2e", 0.2467, 0.25, 0.7412], ["N", "2e", 0.4431, 0.25, 0.3332], ["N", "2e", 0.62, 0.25, 0.9158], ["N", "4f", 0.1155, 0.5986, 0.6575], ["N", "4f", 0.2327, 0.1007, 0.0181], ["N", "4f", 0.3664, 0.6098, 0.3695]], "relaxed_in": "r²SCAN", "starting_structure": "a calculated one from the Materials Project"}, "ground_state": {"method": "r²SCAN", "program": "dft", "energy_above_hull_meV_per_atom": 0, "magnetic_order": "none"}, "notes_on_the_results": {"notes": ["Every transition is moved up by 0.75 eV, which makes the least direct gap 3.16 eV, as in HSE06. That is also its band gap.", "The transition across r²SCAN's least direct gap, at Γ, is allowed: its Kane energy 2|p|²/m is 1.27 eV, as a mean over polarisations.", "Some polarisation reaches 1 per μm at 3.16 eV, and at 3.86 eV all of them do, a spread of 0.69 eV. The first polarisation lies along b and the last at 39° from a, 90° apart.", "Up to 10 eV, the mean ε₂, smoothed, has a peak of 5.6 at 8.0 eV.", "Sunlight (AM1.5G) offers 1.2 mA/cm² above the band gap of 3.16 eV, of which a film 500 nm thick on a mirror, with no reflection at its front, absorbs 1.1. With only the radiative loss of a perfect absorber with that gap, a film's efficiency would be 2.9%."]}, "run_times": {"this_property": ["HSE06 single point with band energies (38 atoms, 24 k-points, bands at 2 k-points): 44 s on 32 vCPUs (AMD EPYC).", "r²SCAN single point with independent-particle optics, 2 runs (38 atoms, 45 k-points): 24 s (1 k-point for the optics, 134 empty bands) and 11 min (194 empty bands) on 16 vCPUs (AMD EPYC).", "Together these used 3.4 vCPU-hours."]}}